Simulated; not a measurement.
{"formula": "Sr2PdAuIn4", "space_group": "Amm2", "property": "electric field gradients and quadrupole couplings", "method": {"name": "r²SCAN", "program": "our DFT code", "known_error": "These runs use's own PAW data, which differ from the ground state's."}, "notes": ["The gradients are for atoms at rest. Vzz is the tensor's principal value of largest size. A coupling is the size of eQVzz/h, for the isotope's tabulated quadrupole moment Q (Stone, IAEA, INDC(NDS)-0833, 2021). A site's number counts its element's sites in the structure's order.", "Spin–orbit coupling is left out, which can move the gradients at and beside Au and In. In our tests it moved some heavy elements' by next to nothing, and Bi's in Bi₂Se₃ by over half."], "caution": "Some of these results are doubtful; see the notes after them.", "structure": {"cell": {"a": 7.871, "b": 4.593, "c": 11.173}, "sites": [["Sr", "2a", 0, 0, 0], ["Sr", "2b", 0.5, 0, 0.1273], ["Pd", "2a", 0, 0, 0.2793], ["Au", "2b", 0.5, 0, 0.8435], ["In", "4c", 0.1916, 0, 0.711], ["In", "4c", 0.2996, 0, 0.4134]], "relaxed_in": "r²SCAN", "starting_structure": "a calculated one from the Open Quantum Materials Database"}, "values": {"sites": {"Sr1": {"Vzz_1e21_V_per_m2": 5.29, "asymmetry": 0.67, "isotope": "87Sr", "quadrupole_coupling_size_MHz": 39.0, "highest_NQR_line_MHz": 6.26}, "Sr2": {"Vzz_1e21_V_per_m2": 5.16, "asymmetry": 0.66, "isotope": "87Sr", "quadrupole_coupling_size_MHz": 38.0, "highest_NQR_line_MHz": 6.11}, "Pd": {"Vzz_1e21_V_per_m2": 4.51, "asymmetry": 0.43, "isotope": "105Pd", "quadrupole_coupling_size_MHz": 72.0, "highest_NQR_line_MHz": 20.9}, "Au": {"Vzz_1e21_V_per_m2": -10.0, "asymmetry": 0.97, "isotope": "197Au", "quadrupole_coupling_size_MHz": 132, "highest_NQR_line_MHz": 75.9}, "In1": {"Vzz_1e21_V_per_m2": 9.64, "asymmetry": 0.22, "isotope": "115In", "quadrupole_coupling_size_MHz": 180, "highest_NQR_line_MHz": 29.9}, "In2": {"Vzz_1e21_V_per_m2": 7.0, "asymmetry": 0.74, "isotope": "115In", "quadrupole_coupling_size_MHz": 131, "highest_NQR_line_MHz": 20.8}}}, "ground_state": {"method": "r²SCAN", "program": "our DFT code", "energy_above_hull_meV_per_atom": 4, "magnetic_order": "none"}, "notes_on_the_results": {"notes": ["By Löwdin's projections in our DFT code, Au's d orbitals hold 9.61 electrons, and dxy + dx²−y² − (dxz + dyz)/2 − dz² is 0.00, with z along the axis of Vzz. These counts move charge from anions to cations, so they compare only between sites with like neighbours, and to about 0.03 electron. A positive imbalance makes Vzz more positive, but uneven p orbitals, which aren't counted, often outweigh it.", "The gradient at Pd is what is left of large parts that cancel. In our repeats of gradients over 0.3 × 10²¹ V/m² that passed our other checks, our DFT code's and VASP's sizes differed by over a quarter at 3 of 36 sites of Pd.", "The gradient at Au is less sure than the known error says. Those of linear gold(I) were 11 to 38% too small, and those of square-planar gold(III) up to 1.9 mm/s off, most of all where the measured one is near zero.", "At Sr1, Sr2, Pd, In1 and In2, a coarser mesh of k-points may change the gradient by up to a quarter, or by 0.04 × 10²¹ V/m² where it is small.", "Where the asymmetry is near 1, Vzz's sign and axis say little."]}, "run_times": {"this_property": ["Our DFT code, r²SCAN single point with electric field gradients (8 atoms, 2,160 k-points): 2.8 min on 4 vCPUs (Intel Xeon).", "Our DFT code, r²SCAN single point with electric field gradients on a coarser k-mesh as a check (8 atoms, 960 k-points): 1.8 min on 4 vCPUs (Intel Xeon).", "Our DFT code, r²SCAN single point (8 atoms, 480 k-points): 61 s on 4 vCPUs (AMD EPYC).", "Together these used 22 vCPU-minutes."]}}